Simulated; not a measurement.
{"material": "Pt(111) on Li₂CO₃(001) (zabuyelite structure)", "family": "metal films on oxides and halides", "design": {"metal": "Pt(111)", "substrate": "Li2CO3(001)"}, "interface": "Pt(111) on Li₂CO₃(001) (zabuyelite structure)", "metal_structure": "fcc", "model": "A clean film on a clean face, at 0 K. It is strained to a common cell with at least six of its atoms to a layer, and never to a smaller one or a multiple of that, even where the two lattices match, so it usually meets the face at many different sites. The work of adhesion is the work to part them, or twice the metal's surface energy if that is less. The contact angle follows from it by the Young–Dupré equation.", "method": "r²SCAN+rVV10 with PAW at 450 eV, in the DFT code. The learned potential PET-MAD searched for the face's reconstruction and the film's placing, and DFT relaxed the lowest that it found, with the ceramic's lower half held and the film's outer layers rigid. There is no dipole correction. Each material's crystal and surface energy, and an insulator's band edges, were calculated once beforehand, and aren't among this design's timed runs.", "check_against_measurements": {"summary": "The work of adhesion was compared with published wetting, mostly read at second hand (Harding 1970, Ogino 1973, Li 1992, Gladkikh 2015, and others). Nearly all is of liquid drops, whose works were divided by 0.78, the median ratio of the liquids' measured tensions to the calculated surface energies. On 46 pairs, changes were 0.73 J/m² off, against 0.84 for predicting none, but changes of substrate alone were no better than predicting none, and Fe, Co and Ni on silica came out about 1 J/m² too low. So the least change is supported only for a change of metal. A single contact angle, fitted to all pairs, does better, at 0.60. Pairs that reacted in the laboratory were left out, though some are allowed here, such as Ti on MgO. The angle was not scored, and the height and the barrier are unchecked. Three pairs that were found later, on Y₂O₃ and BaTiO₃, were missed by 0.4 to 0.6 J/m², and leave those figures nearly as they are. Only 16 of the listed crystals were compared, so the rest are unchecked, as are films of Sb, Bi and compounds.", "properties": {"work of adhesion": {"bar": "missed, with an error in a change of 0.73 J/m² where at most 0.45 was allowed, and 73% of signs right where 80% were needed", "least_change_taken_as_resolved": "0.8 J/m²"}}, "failed": {"a work of adhesion's change between two substrates": "an error in a change of 0.68 J/m², against a bar of 0.45 and 0.60 for predicting no change"}}, "work_of_adhesion_J_per_m2": 0.5, "work_to_part_J_per_m2": 0.5, "work_to_part_before_sides_relax_J_per_m2": 0.53, "work_to_part_by_PET_MAD_J_per_m2": 0.28, "given_back_as_sides_relax_J_per_m2": {"film": 0.0, "ceramic": 0.02}, "contact_angle_degrees": 140, "metal_surface_energy_J_per_m2": 2.1, "ceramic_surface_energy_mean_of_both_faces_J_per_m2": 0.36, "first_layer_above_highest_ceramic_atom_angstrom": 2.69, "first_layer_to_nearest_ceramic_atom": {"Pt–Li": {"least_angstrom": 2.84, "mean_angstrom": 3.27, "film_atoms": 13, "film_atoms_near_the_least": 6, "near_means_within_angstrom": 0.35}, "Pt–O": {"least_angstrom": 2.65, "mean_angstrom": 3.26, "film_atoms": 13, "film_atoms_near_the_least": 1, "near_means_within_angstrom": 0.35}, "Pt–C": {"least_angstrom": 3.22, "mean_angstrom": 3.59, "film_atoms": 13, "film_atoms_near_the_least": 6, "near_means_within_angstrom": 0.35}}, "in_the_top_angstrom_of_a_cell_of_the_bare_face": "3 O, 2 Li and 1 C", "area_angstrom2": 82.4, "film_principal_strains": [-0.0087, -0.0416], "angle_as_laid_between_film_shortest_in_plane_bond_and_face_shortest_repeat_degrees": 14.0, "k_mesh": [3, 3, 1], "electron_barrier_with_HSE06_edges_eV": 4.98, "ceramic_HSE06_gap_on_its_mesh_eV": 7.21, "barrier_range_over_the_middle_atoms_eV": 0.17, "barrier_definition": "The bulk's HSE06 conduction edge, lined up on the electrostatic potential at the slab's middle atoms, less the slab's r²SCAN+rVV10 Fermi level. The range is the span of those atoms' line-ups. That span is between single sites of a thin, relaxed slab, and isn't the mean's error. In 173 test designs the innermost atoms alone moved the mean by at most about 0.25 eV.", "bulk_HSE06_and_r2SCAN_edges_seconds_on_16_CPUs": 14, "crystals": ["Li₂CO₃ is indexed in C2/c, with a = 8.307 Å, b = 4.961 Å, c = 6.047 Å, β = 114.2°, as DFT relaxed it. It started from the Crystallography Open Database's entry 9009642, which PET-MAD relaxed first."], "structure_relaxed_by_PET_MAD": {"cell_angstrom": [[9.676, 0.0, 0.0], [4.589, 8.518, 0.0], [0.0, 0.0, 29.655]], "elements": ["Li", "Li", "Li", "Li", "O", "O", "O", "O", "C", "C", "C", "C", "O", "O", "O", "O", "O", "O", "O", "O", "Li", "Li", "Li", "Li", "Li", "Li", "Li", "Li", "O", "O", "O", "O", "C", "C", "C", "C", "O", "O", "O", "O", "O", "O", "O", "O", "Li", "Li", "Li", "Li", "Li", "Li", "Li", "Li", "O", "O", "O", "O", "C", "C", "C", "C", "O", "O", "O", "O", "O", "O", "O", "O", "Li", "Li", "Li", "Li", "Li", "Li", "Li", "Li", "O", "O", "O", "O", "C", "C", "C", "C", "O", "O", "O", "O", "O", "O", "O", "O", "Li", "Li", "Li", "Li", "Pt", "Pt", "Pt", "Pt", "Pt", "Pt", "Pt", "Pt", "Pt", "Pt", "Pt", "Pt", "Pt", "Pt", "Pt", "Pt", "Pt", "Pt", "Pt", "Pt", "Pt", "Pt", "Pt", "Pt", "Pt", "Pt", "Pt", "Pt", "Pt", "Pt", "Pt", "Pt", "Pt", "Pt", "Pt", "Pt", "Pt", "Pt", "Pt", "Pt", "Pt", "Pt", "Pt", "Pt", "Pt", "Pt", "Pt", "Pt", "Pt", "Pt", "Pt", "Pt"], "positions_angstrom": [[3.178, 2.327, 5.521], [5.472, 6.586, 5.521], [8.016, 2.327, 5.521], [10.31, 6.586, 5.521], [2.502, 4.049, 5.5], [4.796, 8.308, 5.5], [7.34, 4.049, 5.5], [9.634, 8.308, 5.5], [0.791, 0.899, 5.733], [3.085, 5.158, 5.733], [5.629, 0.899, 5.733], [7.923, 5.158, 5.733], [4.988, 2.003, 5.687], [7.283, 6.263, 5.687], [9.826, 2.003, 5.687], [12.121, 6.263, 5.687], [2.057, 0.909, 6.04], [4.352, 5.168, 6.04], [6.895, 0.909, 6.04], [9.19, 5.168, 6.04], [5.601, 3.711, 6.153], [7.896, 7.97, 6.153], [10.439, 3.711, 6.153], [12.734, 7.97, 6.153], [2.318, 1.071, 8.017], [4.613, 5.33, 8.017], [7.156, 1.071, 8.017], [9.451, 5.33, 8.017], [5.884, 3.892, 8.146], [8.179, 8.151, 8.146], [10.722, 3.892, 8.146], [13.017, 8.151, 8.146], [2.296, 3.88, 8.468], [4.591, 8.139, 8.468], [7.134, 3.88, 8.468], [9.429, 8.139, 8.468], [2.955, 2.788, 8.451], [5.249, 7.048, 8.451], [7.793, 2.788, 8.451], [10.087, 7.048, 8.451], [0.584, 0.723, 8.811], [2.879, 4.982, 8.811], [5.422, 0.723, 8.811], [7.717, 4.982, 8.811], [4.756, 2.534, 8.936], [7.05, 6.793, 8.936], [9.594, 2.534, 8.936], [11.888, 6.793, 8.936], [0.979, 0.899, 10.783], [3.26, 5.156, 10.777], [5.809, 0.889, 10.776], [8.103, 5.157, 10.798], [5.145, 2.702, 10.9], [7.436, 6.969, 10.904], [9.983, 2.706, 10.906], [12.273, 6.967, 10.902], [5.726, 3.806, 11.243], [8.03, 8.07, 11.238], [10.575, 3.812, 11.227], [12.864, 8.071, 11.227], [2.8, 0.651, 11.206], [5.075, 4.9, 11.209], [7.629, 0.649, 11.197], [9.934, 4.909, 11.177], [2.139, 3.796, 11.588], [4.432, 8.057, 11.571], [6.962, 3.796, 11.614], [9.272, 8.051, 11.59], [3.411, 2.352, 11.718], [5.692, 6.603, 11.708], [8.239, 2.35, 11.713], [10.54, 6.601, 11.719], [2.436, 3.996, 13.623], [4.751, 8.263, 13.582], [7.283, 3.986, 13.646], [9.586, 8.227, 13.62], [3.716, 2.549, 13.718], [5.977, 6.768, 13.686], [8.51, 2.497, 13.694], [10.841, 6.753, 13.702], [4.963, 2.535, 14.064], [7.245, 6.81, 13.961], [9.78, 2.551, 13.958], [12.103, 6.784, 14.005], [10.463, 1.469, 13.991], [12.764, 5.692, 14.073], [5.608, 1.435, 14.076], [7.92, 5.724, 13.982], [5.547, 3.636, 14.4], [7.81, 7.935, 14.191], [10.336, 3.68, 14.171], [12.674, 7.908, 14.23], [2.579, 1.166, 14.41], [4.894, 5.422, 14.48], [7.425, 1.124, 14.42], [9.701, 5.415, 14.454], [8.26, 4.169, 17.083], [5.67, 3.506, 17.065], [3.069, 2.85, 17.068], [10.17, 2.187, 17.106], [7.582, 1.552, 17.122], [8.915, 6.789, 17.087], [6.329, 6.126, 17.083], [3.739, 5.477, 17.106], [10.839, 4.81, 17.099], [4.992, 0.882, 17.088], [6.997, 8.734, 17.098], [14.084, 8.092, 17.093], [11.495, 7.445, 17.103], [9.6, 4.253, 19.516], [7.01, 3.598, 19.491], [4.439, 2.946, 19.489], [1.854, 2.29, 19.513], [8.942, 1.636, 19.524], [10.272, 6.872, 19.507], [7.685, 6.218, 19.514], [5.096, 5.569, 19.512], [12.188, 4.907, 19.517], [10.938, 9.494, 19.522], [8.357, 8.841, 19.509], [5.766, 8.187, 19.507], [12.857, 7.532, 19.518], [10.963, 4.362, 21.888], [8.377, 3.706, 21.888], [5.791, 3.051, 21.888], [3.205, 2.396, 21.888], [0.619, 1.74, 21.888], [11.63, 6.983, 21.888], [9.044, 6.327, 21.888], [6.459, 5.672, 21.888], [3.873, 5.017, 21.888], [12.298, 9.604, 21.888], [9.712, 8.948, 21.888], [7.126, 8.293, 21.888], [4.54, 7.638, 21.888], [7.96, 5.235, 24.155], [5.374, 4.58, 24.155], [2.788, 3.925, 24.155], [9.878, 3.269, 24.155], [7.292, 2.614, 24.155], [8.628, 7.856, 24.155], [6.042, 7.201, 24.155], [3.456, 6.546, 24.155], [10.546, 5.89, 24.155], [4.706, 1.959, 24.155], [6.709, 9.822, 24.155], [13.799, 9.167, 24.155], [11.214, 8.512, 24.155]]}, "structure_relaxed_by_DFT": {"cell_angstrom": [[9.676, 0.0, 0.0], [4.589, 8.518, 0.0], [0.0, 0.0, 29.655]], "elements": ["Li", "Li", "Li", "Li", "O", "O", "O", "O", "C", "C", "C", "C", "O", "O", "O", "O", "O", "O", "O", "O", "Li", "Li", "Li", "Li", "Li", "Li", "Li", "Li", "O", "O", "O", "O", "C", "C", "C", "C", "O", "O", "O", "O", "O", "O", "O", "O", "Li", "Li", "Li", "Li", "Li", "Li", "Li", "Li", "O", "O", "O", "O", "C", "C", "C", "C", "O", "O", "O", "O", "O", "O", "O", "O", "Li", "Li", "Li", "Li", "Li", "Li", "Li", "Li", "O", "O", "O", "O", "C", "C", "C", "C", "O", "O", "O", "O", "O", "O", "O", "O", "Li", "Li", "Li", "Li", "Pt", "Pt", "Pt", "Pt", "Pt", "Pt", "Pt", "Pt", "Pt", "Pt", "Pt", "Pt", "Pt", "Pt", "Pt", "Pt", "Pt", "Pt", "Pt", "Pt", "Pt", "Pt", "Pt", "Pt", "Pt", "Pt", "Pt", "Pt", "Pt", "Pt", "Pt", "Pt", "Pt", "Pt", "Pt", "Pt", "Pt", "Pt", "Pt", "Pt", "Pt", "Pt", "Pt", "Pt", "Pt", "Pt", "Pt", "Pt", "Pt", "Pt", "Pt", "Pt"], "positions_angstrom": [[3.178, 2.327, 5.521], [5.472, 6.586, 5.521], [8.016, 2.327, 5.521], [10.31, 6.586, 5.521], [2.502, 4.049, 5.5], [4.796, 8.308, 5.5], [7.34, 4.049, 5.5], [9.634, 8.308, 5.5], [0.791, 0.899, 5.733], [3.085, 5.158, 5.733], [5.629, 0.899, 5.733], [7.923, 5.158, 5.733], [4.988, 2.003, 5.687], [7.283, 6.263, 5.687], [9.826, 2.003, 5.687], [12.121, 6.263, 5.687], [2.057, 0.909, 6.04], [4.352, 5.168, 6.04], [6.895, 0.909, 6.04], [9.19, 5.168, 6.04], [5.601, 3.711, 6.153], [7.896, 7.97, 6.153], [10.439, 3.711, 6.153], [12.734, 7.97, 6.153], [2.318, 1.071, 8.017], [4.613, 5.33, 8.017], [7.156, 1.071, 8.017], [9.451, 5.33, 8.017], [5.884, 3.892, 8.146], [8.179, 8.151, 8.146], [10.722, 3.892, 8.146], [13.017, 8.151, 8.146], [2.296, 3.88, 8.468], [4.591, 8.139, 8.468], [7.134, 3.88, 8.468], [9.429, 8.139, 8.468], [2.955, 2.788, 8.451], [5.249, 7.048, 8.451], [7.793, 2.788, 8.451], [10.087, 7.048, 8.451], [0.584, 0.723, 8.811], [2.879, 4.982, 8.811], [5.422, 0.723, 8.811], [7.717, 4.982, 8.811], [4.756, 2.534, 8.936], [7.05, 6.793, 8.936], [9.594, 2.534, 8.936], [11.888, 6.793, 8.936], [0.97, 0.887, 10.761], [3.257, 5.144, 10.755], [5.806, 0.879, 10.753], [8.094, 5.143, 10.771], [5.14, 2.689, 10.899], [7.423, 6.954, 10.904], [9.97, 2.691, 10.902], [12.272, 6.952, 10.9], [5.711, 3.793, 11.256], [8.014, 8.057, 11.235], [10.558, 3.798, 11.223], [12.853, 8.057, 11.236], [2.776, 0.634, 11.242], [5.047, 4.88, 11.27], [7.605, 0.629, 11.244], [9.908, 4.893, 11.207], [2.132, 3.786, 11.554], [4.428, 8.048, 11.562], [6.956, 3.787, 11.603], [9.266, 8.039, 11.556], [3.403, 2.347, 11.689], [5.685, 6.597, 11.7], [8.232, 2.342, 11.696], [10.536, 6.594, 11.685], [2.426, 4.016, 13.545], [4.743, 8.266, 13.541], [7.272, 3.998, 13.584], [9.573, 8.239, 13.533], [3.71, 2.583, 13.682], [5.969, 6.786, 13.68], [8.502, 2.523, 13.672], [10.837, 6.779, 13.663], [4.949, 2.543, 14.045], [7.237, 6.818, 13.955], [9.772, 2.562, 13.941], [12.095, 6.799, 13.981], [10.441, 1.472, 13.98], [12.746, 5.7, 14.058], [5.582, 1.437, 14.04], [7.902, 5.726, 13.986], [5.545, 3.633, 14.404], [7.811, 7.94, 14.173], [10.342, 3.687, 14.144], [12.674, 7.917, 14.203], [2.571, 1.175, 14.305], [4.88, 5.406, 14.391], [7.406, 1.126, 14.327], [9.698, 5.422, 14.355], [8.239, 4.215, 17.091], [5.653, 3.548, 17.051], [3.055, 2.894, 17.09], [10.156, 2.235, 17.116], [7.571, 1.598, 17.118], [8.9, 6.829, 17.096], [6.311, 6.178, 17.103], [3.72, 5.522, 17.104], [10.822, 4.851, 17.104], [4.986, 0.923, 17.095], [6.987, 8.781, 17.101], [14.072, 8.141, 17.092], [11.485, 7.489, 17.114], [9.59, 4.283, 19.493], [7.002, 3.625, 19.468], [4.43, 2.974, 19.467], [1.842, 2.317, 19.493], [8.93, 1.663, 19.499], [10.26, 6.899, 19.489], [7.675, 6.245, 19.49], [5.088, 5.593, 19.485], [12.181, 4.935, 19.493], [10.929, 9.52, 19.493], [8.345, 8.871, 19.486], [5.758, 8.214, 19.49], [12.849, 7.56, 19.492], [10.967, 4.321, 21.843], [8.381, 3.666, 21.843], [5.795, 3.01, 21.843], [3.209, 2.355, 21.843], [0.624, 1.7, 21.843], [11.635, 6.942, 21.843], [9.049, 6.287, 21.843], [6.463, 5.632, 21.843], [3.877, 4.976, 21.843], [12.302, 9.563, 21.843], [9.716, 8.908, 21.843], [7.131, 8.253, 21.843], [4.545, 7.597, 21.843], [7.964, 5.195, 24.109], [5.378, 4.539, 24.109], [2.792, 3.884, 24.109], [9.882, 3.229, 24.109], [7.297, 2.574, 24.109], [8.632, 7.816, 24.109], [6.046, 7.16, 24.109], [3.46, 6.505, 24.109], [10.55, 5.85, 24.109], [4.711, 1.918, 24.109], [6.714, 9.782, 24.109], [13.804, 9.126, 24.109], [11.218, 8.471, 24.109]]}, "notes_on_the_results": {"warnings": ["The ceramic's top, from which the height is taken, is at its highest O, and 0.21 Å above the bare face's. Of the atoms in its outer 1 Å, 1 of 12 O has risen by 0.21 Å and 4 of 8 Li have risen by 0.15 to 0.22 Å. The rest have kept their heights within 0.1 Å."]}, "run_times": ["search of a film's placings with PET-MAD (148 atoms): 188 s on 16 vCPUs (AMD EPYC).", "r²SCAN+rVV10 relaxation of a slab, 5 runs (52 to 148 atoms): 64 to 600 s each on 16 vCPUs (AMD EPYC, Intel Xeon).", "r²SCAN+rVV10 levels of a slab (148 atoms): 102 s on 16 vCPUs (AMD EPYC)."]}